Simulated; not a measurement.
{"series": "Guests making the same hops into vacancies of amorphous W₄N, in which only the guest changes", "guest": "Rh", "host": "amorphous W₄N", "what": "One Rh atom on a site of W, hopping into a vacancy of that site's element beside it. A real glass needn't diffuse by vacancies, which can close up, above all when it's warm.", "method": "Plane-wave PAW DFT in our DFT code, in neutral cells at the host's own lattice, with a Gaussian smearing of 0.1 eV and no vibrational terms. r²SCAN relaxed the atoms to about 0.025 eV/Å, and ran climbing-image elastic bands to 0.06, at the one k-point (¼, ¼, ¼) and without the program's default test that a top has only one unstable direction. Its energies are single points with a search for lower electronic states, on a shifted 2×2×2 mesh, with a smooth cutoff centred on 510 eV, and are extrapolated to no smearing. PBEsol and RPBE have the same structures, scaled to the host's volume in that functional, with no relaxation or search of their own, so a very low barrier can come out negative. They start from r²SCAN's state, or for a foreign guest from V to Ni afresh, with a moment on it.", "search": "The learned potential PET-MAD-S 1.6 tried 24 random vacancies, each with up to three of its nearest like atoms. 24 stayed open at both ends of a hop with a barrier, and each took its easiest such hop. r²SCAN ran 12 of them for the host's own atom, and these are among those that it confirmed. So they aren't a fair sample of all its sites, and probably favour that atom over a guest. A guest starts from that atom's band. The potential also relaxed three bowed paths for it, and r²SCAN ran the lowest that went another way, if that was about as low. Other neighbours' hops, and the vacancy's way back round the guest, weren't tried.", "definitions": "The substitution energy is that of exchanging a host atom for the guest, with both elements as reservoirs. It and the binding count from any lower state to which the host relaxed once its atom was put back (host_settled_by_eV). A vacancy's formation energy is against its own element too. The binding is positive where the guest makes the vacancy cheaper to form. The barrier is the path's top over its start. The activation over the host's own atom is the guest's barrier, less that atom's on the same hop and less the binding. An element's reference is its crystal, relaxed in each functional: face-centred cubic Rh; body-centred cubic W. A rate is (kT/h) exp(−barrier/kT), with that prefactor assumed, for a guest that is already at the start. It ignores the hop back, and so is no rate of diffusion. Neighbours lie within 0.45 Å of the sum of the two covalent radii. Charges and volumes are Bader's, and are null where the program warned of unstable basins at or beside the guest, and for Be, whose charges proved erratic. Moments are Hirshfeld's, and in a host that is otherwise no magnet a small one on the cell alone may be an artefact. atoms_near lists those within 3.6 Å of the guest, by their x, y and z from it in Å. band is at the one k-point, and gives each image's distance of the guest from its start in Å, and its energy in eV. Of the other bands, an unfinished one was usually stopped as too high, so its top is no saddle, and one to no well ends under 0.05 eV below its top. band's_warnings are the program's own codes. estimated_change_at_a_relaxed_volume_eV comes from the pressures and the bulk modulus, and isn't included in any value.", "lab_check": "This sort of host hasn't been checked. In metallic glasses, changes between guests in the main method's mean activation over the host's own atom missed those in measured activation energies of diffusion by 105% of their size.", "known_errors": "Sites differ, and one guest's barriers in one host scatter by a median 60% of their mean. A missed path leaves a barrier too high. Twice as many bowed paths from another seed moved 48 barriers by a mean of 0.000 eV (0.0% of their mean size). Going from the one k-point to the mesh moved 1309 barriers of voids and vacancies by a mean of 0.05 eV (5% of their mean size), and a 3×3×3 mesh then moved 16 voids' barriers by a mean of 0.02 eV (1% of their mean size). VASP's r²SCAN, on the same structures, differed from 23 barriers by a mean of 0.005 eV (0.5% of their mean size). The test of a top's order left 13 voids' barriers unchanged, 12 of them in metallic glasses. Three more, in trial cells of nitrides, gave no comparison, as the repeat found a lower start. No larger cell was tried.", "the_host": {"cells": "3 periodic cells with no surface, chosen from four or five for a low energy and no strong Bragg peak, though so small a cell can be partly ordered or demixed. Learned potentials quenched them from the melt (NEP89, under 1 GPa, at about 200 and 600 K/ps; PET-MAD-S 1.6 at about 1000 K/ps), with springs to keep hot anions from pairing. The learned PET-MAD-S 1.6 annealed each briefly and kept whichever of 550 or more local disturbances, swaps of unlike atoms among them, lowered it, and r²SCAN relaxed it to about zero stress. Such a glass can still settle further, and a deposited film can be more porous, less pure or crystalline.", "atoms_in_a_cell": {"N": 20, "W": 80}, "in_r²SCAN_without_spin": {"density_g_cm3": 17.42, "one_cell's_rough_bulk_modulus_GPa": 300, "states_at_the_Fermi_level_per_eV_and_atom": 0.53, "mean_Bader_charges_e": {"N": -1.56, "W": 0.39}}}, "over_the_hops": {"on_W_sites": {"substitution_energy_eV": {"count": 4, "mean": {"r²SCAN": -0.28, "PBEsol": -0.29, "RPBE": -0.24}, "r²SCAN's_range": [-0.72, 0.42], "r²SCAN's_standard_error": 0.26, "methods'_agreement_beyond_0.05_eV": {"on_each_member's_sign": {"agree": 4, "disagree": 0}, "on_each_pair's_order": {"agree": 6, "disagree": 0}}}, "binding_to_the_vacancy_eV": {"count": 3, "mean": {"r²SCAN": 0.1, "PBEsol": 0.07, "RPBE": 0.1}, "r²SCAN's_range": [-0.12, 0.34], "r²SCAN's_standard_error": 0.13, "methods'_agreement_beyond_0.05_eV": {"on_each_member's_sign": {"agree": 3, "disagree": 0}, "on_each_pair's_order": {"agree": 3, "disagree": 0}}}, "barrier_eV": {"count": 4, "mean": {"r²SCAN": 0.62, "PBEsol": 0.56, "RPBE": 0.56}, "r²SCAN's_range": [0.17, 1.45], "r²SCAN's_standard_error": 0.3, "methods'_agreement_beyond_0.05_eV": {"on_each_member's_sign": {"agree": 4, "disagree": 0}, "on_each_pair's_order": {"agree": 6, "disagree": 0}}}, "activation_over_the_host's_own_atom_eV": {"count": 3, "mean": {"r²SCAN": -0.22, "PBEsol": -0.14, "RPBE": -0.23}, "r²SCAN's_range": [-0.88, 0.35], "r²SCAN's_standard_error": 0.36, "methods'_agreement_beyond_0.05_eV": {"on_each_member's_sign": {"agree": 2, "disagree": 0, "too_close_to_tell": 1}, "on_each_pair's_order": {"agree": 3, "disagree": 0}}}}}, "hops": [{"hop": 1, "cell": 1, "between_sites_of": "W", "barrier_eV": {"r²SCAN": 1.45, "PBEsol": 1.43, "RPBE": 1.31}, "end_over_start_eV": {"r²SCAN": -0.68, "PBEsol": -0.68, "RPBE": -0.66}, "substitution_energy_eV": {"r²SCAN": -0.2, "PBEsol": -0.28, "RPBE": -0.2}, "binding_to_the_vacancy_eV": {"r²SCAN": 0.08, "PBEsol": 0.07, "RPBE": 0.07}, "activation_over_the_host's_own_atom_eV": {"r²SCAN": -0.13, "PBEsol": -0.01, "RPBE": -0.16}, "barrier_of_the_host's_own_atom_eV": {"r²SCAN": 1.49, "PBEsol": 1.36, "RPBE": 1.4}, "vacancy's_formation_energy_with_no_guest_eV": {"r²SCAN": 2.78, "PBEsol": 2.84, "RPBE": 2.61}, "log10_of_the_hop's_rate_per_s": {"100 °C": {"r²SCAN": -6.7, "PBEsol": -6.4, "RPBE": -4.9, "spread": 1.8}, "400 °C": {"r²SCAN": 2.3, "PBEsol": 2.4, "RPBE": 3.3, "spread": 1.0}}, "in_r²SCAN": {"with_no_vacancy": {"distance_from_the_site_Å": 0.1, "neighbours": {"W": {"count": 12, "shortest_Å": 2.56, "mean_Å": 2.8}}, "charge_e": -0.93, "volume_Å³": 15.9, "moment_μB": 0.0}, "at_the_start": {"neighbours": {"W": {"count": 11, "shortest_Å": 2.49, "mean_Å": 2.79}}, "charge_e": -0.91, "volume_Å³": 17.0, "moment_μB": 0.0, "atoms_near": "W -1.52 -1.34 1.45; W 2.51 0.33 0.58; W -0.79 -0.01 -2.58; W -1.06 2.38 -0.83; W 1.39 1.70 -1.65; W 1.82 -1.37 -1.54; W 0.37 0.35 2.75; W -0.78 -2.42 -1.23; W -2.87 -0.17 -0.65; W 0.96 2.62 1.17; W 1.62 -1.88 1.90"}, "at_the_top": {"neighbours": {"W": {"count": 10, "shortest_Å": 2.55, "mean_Å": 2.91}}, "charge_e": -0.64, "volume_Å³": 17.9, "moment_μB": 0.0, "atoms_near": "W -0.73 -2.22 1.03; W -0.30 2.02 -1.56; W 1.66 1.90 0.89; W -2.27 -1.26 -1.05; W 1.25 -0.54 2.46; W 1.98 0.79 -1.93; W -0.14 -0.85 -2.80; W 2.97 -0.51 0.23; W -0.76 3.18 0.95; W -3.05 1.53 -0.29; W -3.20 -0.50 1.36"}, "moving_most_across_the_top": "the guest", "at_the_end": {"neighbours": {"W": {"count": 11, "shortest_Å": 2.62, "mean_Å": 2.77}}, "charge_e": -1.04, "volume_Å³": 17.0, "moment_μB": 0.0}, "jump_Å": 2.56, "neighbours_left_behind": 6, "other_atoms_that_moved_over_1_Å": [], "band": [[0.0, 0.0], [0.0, 0.03], [0.3, 0.34], [1.1], [2.1, -0.04], [2.5, -0.66], [2.6, -0.74]], "moved_with_spin": false, "rise_in_the_cell's_pressure_from_start_to_top_GPa": 0.08, "estimated_change_at_a_relaxed_volume_eV": {"barrier": 0.01}}}, {"hop": 2, "cell": 1, "between_sites_of": "W", "barrier_eV": {"r²SCAN": 0.17, "PBEsol": 0.08, "RPBE": 0.16}, "end_over_start_eV": {"r²SCAN": -1.61, "PBEsol": -1.66, "RPBE": -1.64}, "substitution_energy_eV": {"r²SCAN": 0.42, "PBEsol": 0.45, "RPBE": 0.4}, "binding_to_the_vacancy_eV": {"r²SCAN": 0.34, "PBEsol": 0.26, "RPBE": 0.31}, "activation_over_the_host's_own_atom_eV": {"r²SCAN": -0.88, "PBEsol": -0.71, "RPBE": -0.79}, "barrier_of_the_host's_own_atom_eV": {"r²SCAN": 0.72, "PBEsol": 0.54, "RPBE": 0.64}, "vacancy's_formation_energy_with_no_guest_eV": {"r²SCAN": 2.78, "PBEsol": 2.98, "RPBE": 2.64}, "log10_of_the_hop's_rate_per_s": {"100 °C": {"r²SCAN": 10.5, "PBEsol": 11.8, "RPBE": 10.8, "spread": 1.3}, "400 °C": {"r²SCAN": 11.8, "PBEsol": 12.5, "RPBE": 12.0, "spread": 0.7}}, "in_r²SCAN": {"with_no_vacancy": {"distance_from_the_site_Å": 0.1, "neighbours": {"N": {"count": 2, "shortest_Å": 2.11, "mean_Å": 2.19}, "W": {"count": 12, "shortest_Å": 2.59, "mean_Å": 2.96}}, "charge_e": -0.43, "volume_Å³": 15.8, "moment_μB": 0.0}, "at_the_start": {"neighbours": {"N": {"count": 2, "shortest_Å": 2.14, "mean_Å": 2.16}, "W": {"count": 10, "shortest_Å": 2.61, "mean_Å": 2.91}}, "charge_e": -0.36, "volume_Å³": 16.7, "moment_μB": 0.0, "atoms_near": "N 0.50 -2.05 -0.38; N 1.22 1.03 -1.47; W -0.40 2.30 -1.16; W -0.44 0.34 2.63; W -1.64 -2.13 0.03; W -2.38 0.11 -1.49; W 0.83 2.33 1.34; W 0.51 -2.19 1.76; W 0.24 0.10 -3.03; W -2.24 1.83 1.00; W -0.62 -2.17 -2.36; W 2.55 -2.04 -0.27; W 3.08 0.35 -1.65"}, "at_the_top": {"neighbours": {"N": {"count": 2, "shortest_Å": 2.14, "mean_Å": 2.15}, "W": {"count": 11, "shortest_Å": 2.64, "mean_Å": 2.96}}, "charge_e": -0.34, "volume_Å³": 16.6, "moment_μB": 0.0, "atoms_near": "N 1.11 1.03 -1.52; N 0.33 -2.09 -0.40; W -0.49 2.30 -1.20; W -0.58 0.30 2.61; W -1.83 -1.97 0.08; W 0.71 2.32 1.32; W 0.35 -2.22 1.74; W -2.36 0.17 -1.63; W 0.15 0.07 -3.06; W -2.41 1.76 0.93; W 2.39 -2.07 -0.28; W -0.76 -2.19 -2.32; W 2.93 0.30 -1.66; N -3.53 0.05 0.08"}, "moving_most_across_the_top": "N, 3.5 Å from the guest", "at_the_end": {"neighbours": {"W": {"count": 12, "shortest_Å": 2.59, "mean_Å": 2.91}}, "charge_e": -0.79, "volume_Å³": 18.0, "moment_μB": 0.0}, "jump_Å": 2.89, "neighbours_left_behind": 8, "other_atoms_that_moved_over_1_Å": [], "band": [[0.0, 0.0], [0.1, 0.13], [0.3, 0.07], [0.8, 0.12], [1.2, -0.06], [1.8, -0.52], [2.3, -1.11], [2.8, -1.5], [2.9, -1.66], [2.9, -1.6], [2.9, -1.6]], "band's_warnings": ["neb_end_point"], "moved_with_spin": false, "rise_in_the_cell's_pressure_from_start_to_top_GPa": -0.47, "estimated_change_at_a_relaxed_volume_eV": {"barrier": -0.02}}}, {"hop": 3, "cell": 2, "between_sites_of": "W", "barrier_eV": {"r²SCAN": 0.62, "PBEsol": 0.5, "RPBE": 0.56}, "end_over_start_eV": {"r²SCAN": -0.78, "PBEsol": -0.7, "RPBE": -0.71}, "substitution_energy_eV": {"r²SCAN": -0.6, "PBEsol": -0.52, "RPBE": -0.5}, "binding_to_the_vacancy_eV": {"r²SCAN": -0.12, "PBEsol": -0.11, "RPBE": -0.07}, "activation_over_the_host's_own_atom_eV": {"r²SCAN": 0.35, "PBEsol": 0.31, "RPBE": 0.26}, "barrier_of_the_host's_own_atom_eV": {"r²SCAN": 0.39, "PBEsol": 0.3, "RPBE": 0.37}, "vacancy's_formation_energy_with_no_guest_eV": {"r²SCAN": 1.91, "PBEsol": 2.06, "RPBE": 1.84}, "log10_of_the_hop's_rate_per_s": {"100 °C": {"r²SCAN": 4.5, "PBEsol": 6.1, "RPBE": 5.3, "spread": 1.6}, "400 °C": {"r²SCAN": 8.5, "PBEsol": 9.4, "RPBE": 9.0, "spread": 0.9}}, "in_r²SCAN": {"with_no_vacancy": {"distance_from_the_site_Å": 0.1, "neighbours": {"W": {"count": 11, "shortest_Å": 2.51, "mean_Å": 2.82}}, "charge_e": -0.89, "volume_Å³": 17.0, "moment_μB": 0.0}, "at_the_start": {"neighbours": {"W": {"count": 10, "shortest_Å": 2.65, "mean_Å": 2.85}}, "charge_e": -0.76, "volume_Å³": 19.0, "moment_μB": 0.0, "atoms_near": "W -0.15 -2.17 -1.51; W 0.93 -0.48 2.51; W 1.50 2.13 0.89; W -1.37 -2.15 1.14; W -0.95 0.77 -2.53; W 1.89 1.38 -1.68; W -2.68 -0.83 -0.78; W -0.76 2.71 -0.88; W 1.44 -2.48 0.73; W 3.03 -0.17 0.46; N 2.75 -1.86 -0.68"}, "at_the_top": {"neighbours": {"W": {"count": 11, "shortest_Å": 2.69, "mean_Å": 2.99}}, "charge_e": -0.64, "volume_Å³": 18.3, "moment_μB": 0.0, "atoms_near": "W 0.67 -1.94 -1.74; W 1.40 -1.07 2.04; W 2.07 1.68 0.44; W -0.26 2.34 -1.37; W -2.16 -1.28 -1.26; W -0.81 -2.62 0.68; W -0.43 0.36 -3.01; W 2.34 0.87 -2.08; W -0.27 3.05 1.11; N -3.29 0.30 -0.29; W -2.63 2.07 0.66; W -3.06 -0.69 1.49; W 3.50 -0.68 -0.04; W -1.60 1.13 2.99"}, "moving_most_across_the_top": "the guest", "at_the_end": {"neighbours": {"W": {"count": 13, "shortest_Å": 2.59, "mean_Å": 2.9}}, "charge_e": -0.81, "volume_Å³": 16.8, "moment_μB": 0.0}, "jump_Å": 2.0, "neighbours_left_behind": 4, "other_atoms_that_moved_over_1_Å": ["W 2.1"], "band": [[0.0, 0.0], [0.2, 0.07], [0.8], [1.6, -0.02], [1.8, -0.31], [1.9, -0.58], [2.0, -0.79]], "band's_warnings": ["neb_end_point"], "moved_with_spin": false, "rise_in_the_cell's_pressure_from_start_to_top_GPa": -0.75, "estimated_change_at_a_relaxed_volume_eV": {"barrier": -0.05}}, "notes_on_the_results": {"doubts": ["At the end, a host atom lies over 1 Å from its place in the hop of the host's own atom."]}}, {"hop": 4, "cell": 3, "between_sites_of": "W", "no_binding": "The guest's places with and without the vacancy are 1.0 Å apart, so the difference between two sites might count as binding.", "doubts": ["Some of these results are doubtful; see the notes after them."], "barrier_eV": {"r²SCAN": 0.23, "PBEsol": 0.23, "RPBE": 0.22}, "end_over_start_eV": {"r²SCAN": -0.02, "PBEsol": -0.02, "RPBE": -0.03}, "substitution_energy_eV": {"r²SCAN": -0.72, "PBEsol": -0.82, "RPBE": -0.66}, "barrier_of_the_host's_own_atom_eV": {"r²SCAN": 0.61, "RPBE": 0.56}, "vacancy's_formation_energy_with_no_guest_eV": {"r²SCAN": 2.11, "PBEsol": 2.2, "RPBE": 1.99}, "log10_of_the_hop's_rate_per_s": {"100 °C": {"r²SCAN": 9.9, "PBEsol": 9.8, "RPBE": 9.9, "spread": 0.1}, "400 °C": {"r²SCAN": 11.5, "PBEsol": 11.4, "RPBE": 11.5, "spread": 0.1}}, "in_r²SCAN": {"with_no_vacancy": {"distance_from_the_site_Å": 0.4, "neighbours": {"N": {"count": 1, "shortest_Å": 2.27, "mean_Å": 2.27}, "W": {"count": 8, "shortest_Å": 2.52, "mean_Å": 2.77}}, "charge_e": -0.8, "volume_Å³": 18.2, "moment_μB": 0.0}, "at_the_start": {"neighbours": {"W": {"count": 8, "shortest_Å": 2.55, "mean_Å": 2.88}}, "charge_e": -0.67, "volume_Å³": 20.2, "moment_μB": 0.0, "atoms_near": "W -1.09 0.08 2.30; W 2.35 -0.99 -0.60; W 0.86 -0.37 -2.66; W -1.26 -1.61 -1.97; W -2.20 -1.77 0.55; W 0.90 -2.41 1.48; W 2.30 1.79 -0.72; N 2.68 -1.17 1.46; W 1.58 2.19 2.06; W -1.07 2.92 1.62; N -1.43 2.52 -1.97"}, "at_the_top": {"neighbours": {"N": {"count": 1, "shortest_Å": 2.39, "mean_Å": 2.39}, "W": {"count": 11, "shortest_Å": 2.65, "mean_Å": 2.99}}, "charge_e": -0.56, "volume_Å³": 19.3, "moment_μB": 0.0, "atoms_near": "N -0.35 1.74 -1.60; W -0.06 -0.64 2.57; W -2.47 -0.82 -1.02; W -2.15 1.86 -0.39; W -2.49 -0.03 1.45; W -1.13 -2.52 0.86; W 0.06 2.20 2.00; W -0.27 -2.42 -1.71; W -0.52 0.24 -3.00; W 1.92 -1.12 -2.15; W 0.08 3.35 -0.40; W 1.66 1.73 -2.40; N 2.04 2.71 -0.59"}, "moving_most_across_the_top": "W, 4.0 Å from the guest", "at_the_end": {"neighbours": {"N": {"count": 1, "shortest_Å": 2.26, "mean_Å": 2.26}, "W": {"count": 11, "shortest_Å": 2.68, "mean_Å": 2.98}}, "charge_e": -0.55, "volume_Å³": 19.4, "moment_μB": 0.0}, "jump_Å": 1.37, "neighbours_left_behind": 4, "other_atoms_that_moved_over_1_Å": [], "band": [[0.0, 0.0], [0.3, 0.06], [0.7, 0.2], [1.1, 0.21], [1.3, 0.25], [1.4, 0.27], [1.4, 0.21], [1.4, 0.05], [1.4, 0.0]], "moved_with_spin": false, "rise_in_the_cell's_pressure_from_start_to_top_GPa": 0.32, "estimated_change_at_a_relaxed_volume_eV": {"barrier": 0.02}}, "notes_on_the_results": {"doubts": ["The motion across the top is chiefly that of other atoms, so the barrier of the hopping atom's own step may differ."]}}], "run_times": ["r²SCAN relaxations and elastic bands in our DFT code, for a hop into a vacancy, 3 runs (99 atoms): 30 to 52 s each on one H200.", "searches for lower electronic states, and single points in r²SCAN, PBEsol and RPBE, in our DFT code, 11 runs (99 to 100 atoms): 28 to 101 s each on one H200.", "a search for paths on the learned potential PET-MAD-S 1.6, 4 runs (99 atoms): 293 to 719 s each on 4 vCPUs (AMD EPYC, Intel Xeon).", "r²SCAN relaxations and elastic bands in our DFT code, for a hop into a vacancy, 4 runs (99 atoms): 557 to 1,325 s each on 16 vCPUs (AMD EPYC).", "r²SCAN relaxations in our DFT code, of a guest on the host's site, 4 runs (100 atoms): 158 to 201 s each on 8 vCPUs (AMD EPYC).", "searches for lower electronic states, and single points in r²SCAN, PBEsol and RPBE, in our DFT code, 4 runs (100 atoms): 845 to 1,168 s each on 16 vCPUs (AMD EPYC).", "r²SCAN relaxations and elastic bands in our DFT code, for a hop into a vacancy (99 atoms): 34 s on one H100.", "r²SCAN relaxation of an element's crystal in our DFT code, 2 runs (1 atoms): 9 s each on 8 vCPUs (AMD EPYC).", "PBEsol relaxation of an element's crystal in our DFT code, 2 runs (1 atoms): 7 s each on 8 vCPUs (AMD EPYC).", "RPBE relaxation of an element's crystal in our DFT code, 2 runs (1 atoms): 8 to 9 s each on 8 vCPUs (AMD EPYC)."]}